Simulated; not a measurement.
{"formula": "YNi2Ga2", "space_group": "I4/mmm", "property": "magnetic ground state among collinear orders", "method": {"name": "r²SCAN", "program": "dft", "known_error": "On metals of V to Ni other than oxides and halides in our tests, it told rightly whether a magnet has a net moment or is an antiferromagnet in 82 of 96, made strong magnets' net moments 14% too large on average, and gave moments to 13 of 22 that have no magnetic order. Its competing phases and elements may have used any of our builds. Put on one zero, their energies agreed within 0.13 meV per atom in nine of ten, but about one magnetic run in fifty ended in another state."}, "caution": "Some of these results are doubtful; see the notes after them.", "structure": {"cell": {"a": 4.032, "c": 9.854}, "sites": [["Y", "2a", 0, 0, 0], ["Ni", "4e", 0, 0, 0.3831], ["Ga", "4d", 0, 0.5, 0.25]], "relaxed_in": "r²SCAN", "starting_structure": "a calculated one from the Alexandria database"}, "values": {"magnetic_order": "none", "kind_of_order_is_decided_in_this_method": true, "net_moment_μB_per_formula_unit": 0.0}, "ground_state": {"method": "r²SCAN", "program": "dft", "energy_above_hull_meV_per_atom": 66}, "notes_on_the_results": {"notes": ["Another structure of this formula, one from OQMD in space group P4/nmm, lies 44 meV per atom below the crystal.", "No lower state came from starting with parallel or opposed spins."]}}